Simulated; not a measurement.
{"fragment": "H", "formula": "H", "covered_by": "Ti*, 24 in the cell, or 17.6 a nm²", "face": "C54-TiSi₂(111)", "about": "Part of a network of reactions for the thermal atomic layer deposition of TiSi2 on itself. The slab was cut from the crystal at rev-vdW-DF2's lattice (a = 4.805, b = 8.267, c = 8.541 Å), and is 6.9 Å thick, with its lowest 42% of atoms held and Si outermost. In rev-vdW-DF2 it had the lowest surface energy of 26 endings of 9 low-index faces that aren't polar, each in its smallest cell, at chemical potentials midway between those of the film's equilibria with its two neighbouring solids. In rev-vdW-DF2's tests of this slab with Cl, CO and an adatom, a finer k-mesh than the energies' moved an energy of adsorption by up to 0.01 eV (1.1%), a wider cell (where the site was the same) by 0.006 eV (0.5%), and more held layers by 0.04 eV (3.5%), where the percentages are of those energies' mean size. The film is taken to be this form of the crystal, though it may grow in another, or be amorphous.", "method": "Plane-wave PAW DFT in our DFT code. rev-vdW-DF2 made the structures and vibrations, from starts that learned potentials proposed, and r²SCAN+rVV10, optB88-vdW and RPBE are single points on those structures. optB88-vdW is close kin to rev-vdW-DF2, so their agreement shows little. RPBE has no dispersion, so it binds large fragments too weakly, to the slab and to each other. A star marks what is adsorbed. Energies are electronic, with no zero-point energy unless they say so. PET-MAD ran with D3 dispersion. The slab is Ti24Si48, with its lowest 30 atoms held, in a cell of 1.36 nm² by 22.5 Å, with a dipole correction. Its k-mesh is 2×2 shifted for structures and 3×3 for energies, which are extrapolated from a Gaussian smearing of 0.2 eV. Each energy had a search for lower electronic states. rev-vdW-DF2's also tested for a magnet, and the other methods have spin only where it found one. In a bond or a structure the slab's atoms are marked (s) and the layer's (l), and z is from the slab's highest atom under the layer alone. Atoms count as bonded within 1.22 times the sum of their covalent radii plus 0.1 Å, and hollows of different stacking aren't told apart. Wavenumbers are with the slab held still, so by the reduced mass the stretch of a bond to one of its atoms is too low, by up to about half where that atom is much the lighter. The layer is held still too, so the stretch of a heavy atom's bond to one of its light atoms can be several times too low. The layer serves as the surface. Its atoms stay near their places in the lowest arrangement found in which all touch the slab, and none of the slab's moves by over about 1.8 Å. Each energy is taken against that layer alone. Whatever the equation names is added to the whole layer. Whether such a layer would form, or last at a process's temperature, isn't tested here.", "the_layer_alone_in_rev-vdW-DF2": {"copies_by_their_bonds": {"Ti to 2 Si": 6, "Ti to 1 Si": 6, "Ti to 4 Si and 2 Ti": 6, "Ti to 3 Si and 1 Ti": 6}, "contacts_of_bonding_length_between_copies": {"Ti–Ti": 78}, "it_rebuilds_the_face": "It moves atoms of the slab by up to about 0.9 Å."}, "known_errors": ["Against 9 binding energies of H, O and small molecules on Ru, Rh and Ir, derived from measurements, the mean absolute error was 0.33 eV (29% of the mean size) in rev-vdW-DF2, 0.49 (43%) in r²SCAN+rVV10, 0.33 (29%) in optB88-vdW and 0.29 (25%) in RPBE. In rev-vdW-DF2, all of them were too strong. RPBE's error is mostly that of NH₃ and two alkanes, which it binds too weakly or not at all. In rev-vdW-DF2, 7 differences between them of over 0.2 eV (0.61 on average) were 25% off, and 100% had the right sign. So rev-vdW-DF2 missed our pass mark (0.2 eV and 25%, with differences under 50% off and 85% right in sign). Trends between faces are barely tested. No measured case had a halogen, a precursor or a large ligand, or was on Mo or a compound.", "That check is of clean faces. Among spectators only two values were checked, water's binding among O on Ru and CO's barrier to burning among O on Rh (with 0.44 of a layer, against the measured 0.5), and the mean absolute error was 0.18 eV (20% of the mean size) in rev-vdW-DF2, 0.33 (37%) in r²SCAN+rVV10, 0.18 (21%) in optB88-vdW and 0.27 (30%) in RPBE. These are too few for a pass.", "A lower arrangement may exist. A fragment that is no step's reactant has seldom had such a start.", "Of 161 random states and tops on covered faces, a search twice as long from another seed found one lower by over 0.1 eV for 29 (18%), by 1.12 eV at most, and only a higher one for 25. It found one for 1 of the 2 that had none.", "In 14 random cases with no spin in the narrower cells, VASP's r²SCAN+rVV10 gave the saddles' heights over their two ends within 0.008 eV of this program's on average (1.0% of their mean size), and 0.04 eV at worst."], "search": "The learned potential PET-MAD relaxed 32 starts. Another learned potential relaxed the lowest again, with more starts. DFT relaxed 5 of the proposed structures.", "reaction": "0.5 H2(g) → H*", "its_energy_eV": {"covered": {"rev-vdW-DF2": -0.91, "r²SCAN+rVV10": -0.99, "optB88-vdW": -0.91, "RPBE": -0.73, "range": "0.26 eV, 29% of their mean size (0.08 eV without RPBE)", "signs": "agree"}, "clean": {"rev-vdW-DF2": -0.26, "r²SCAN+rVV10": -0.31, "optB88-vdW": -0.25, "RPBE": -0.13}}, "rise_from_the_clean_face_eV": {"rev-vdW-DF2": -0.65, "r²SCAN+rVV10": -0.68, "optB88-vdW": -0.66, "RPBE": -0.61, "range": "0.07 eV, 11% of their mean size (0.03 eV without RPBE)", "signs": "agree"}, "in_rev-vdW-DF2": {"bonded": "H to 3 Ti", "bonded_on_the_clean_face": "H to 1 Si and 1 Ti", "bonds_to_the_slab_Å": {"H1–Ti(l)": [1.94, 1.95, 1.96]}, "bader_charge_e": -0.7, "work_function_eV": {"the_layer_alone": 3.51, "with_it": 3.53}, "moment_of_the_cell_μB": {"the_layer_alone": 4.54, "with_it": 1.71}, "wavenumbers_cm-1": "908 987 1129", "sum_of_the_atoms_moments_without_their_signs_μB": {"about": "Some moments are opposed, so a change in the cell's moment may be one of their order.", "the_layer_alone": 5.0, "with_it": 5.0}, "structure_Å": "H1 0.00 0.00 2.70; Ti(l) -0.94 1.35 1.64; Ti(l) 1.85 0.52 2.42; Ti(l) 0.04 -1.13 1.12"}, "doubts": ["Some of these results are doubtful; see the notes after them."], "notes_on_the_results": {"doubts": ["H* had the program's warning on its electronic state: changed order."]}, "run_times": ["a search for a fragment's layers with the learned potential PET-MAD (104 atoms): 3,936 s on 16 vCPUs (AMD EPYC).", "anneals by molecular dynamics, and relaxations with a learned potential, and not DFT (96 atoms): 111 s on one shared H100.", "relaxations with a learned potential, and not DFT, 2 runs (96 to 97 atoms): 1 to 2 s each on one shared H100.", "rev-vdW-DF2 relaxation of a slab in our DFT code, 9 runs (96 to 97 atoms): 177 to 412 s each on 16 vCPUs (AMD EPYC, Intel Xeon).", "rev-vdW-DF2 single point on a slab in our DFT code, with a search for lower electronic states, 3 runs (96 to 97 atoms): 180 to 1,286 s each on 16 vCPUs (AMD EPYC).", "a search for a fragment's poses with the learned potential PET-MAD (97 atoms): 159 s on 16 vCPUs (Intel Xeon).", "r²SCAN+rVV10 single point on a slab in our DFT code, with a search for lower electronic states, 2 runs (96 to 97 atoms): 556 to 1,152 s each on 16 vCPUs (AMD EPYC, Intel Xeon).", "optB88-vdW single point on a slab in our DFT code, with a search for lower electronic states, 2 runs (96 to 97 atoms): 359 to 380 s each on 16 vCPUs (AMD EPYC, Intel Xeon).", "RPBE single point on a slab in our DFT code, with a search for lower electronic states, 2 runs (96 to 97 atoms): 297 to 351 s each on 16 vCPUs (AMD EPYC, Intel Xeon).", "rev-vdW-DF2 force constants of an adsorbate by finite differences in our DFT code (97 atoms): 178 s on 16 vCPUs (AMD EPYC)."]}